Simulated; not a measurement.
{"formula": "LaCuZn", "space_group": "P-6m2", "property": "Bader charges", "method": {"name": "r²SCAN, with Bader's analysis of the density", "program": "our DFT code", "known_error": "In our tests on over 100 crystals, our DFT code's and VASP's mean charges of an element differed by 0.01 e in the median, and by about 0.3 e at most, in perchlorates, where our DFT code's match a calculation with all the electrons."}, "notes": ["A Bader charge is not an oxidation state: in a salt it's usually smaller, and in an alloy it also counts how the atoms share the space.", "Our own script averages the atoms' charges, and gives any maximum of the density on a bond between two like atoms of a non-metal or metalloid to those atoms.", "Electrons between the atoms, as in an electride, count as an atom's unless the density has a maximum there."], "values": {"mean_charges_e": {"La": 1.37, "Cu": -0.77, "Zn": -0.6}, "mean_basin_volumes_Å3": {"La": 23.3, "Cu": 20.7, "Zn": 20.9}}, "structure": {"cell": {"a": 4.461, "c": 3.764}, "sites": [["La", "1a", 0, 0, 0], ["Cu", "1d", "1/3", "2/3", 0.5], ["Zn", "1f", "2/3", "1/3", 0.5]], "relaxed_in": "r²SCAN", "starting_structure": "a calculated one from the Alexandria database"}, "ground_state": {"method": "r²SCAN", "program": "our DFT code", "energy_above_hull_meV_per_atom": 20, "magnetic_order": "none"}, "notes_on_the_results": {"notes": ["The remaining notes are on the crystal's structure and ground state.", "Another structure of this formula, one from Alexandria in space group Pnma, lies 13 meV per atom below the crystal."]}, "run_times": {"this_property": ["Our DFT code, r²SCAN single point with Bader charges (3 atoms, 4,050 k-points): 42 s on 4 vCPUs (Intel Xeon)."]}}